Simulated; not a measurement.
{"formula": "CaZrNi2", "space_group": "P4/mmm", "property": "electric field gradients and quadrupole couplings", "method": {"name": "r²SCAN", "program": "our DFT code", "known_error": "In our tests on 74 crystals, 83 quadrupole couplings of various elements lay typically 10% from the measured ones, and within 25% four times in five, though small ones can be far off."}, "notes": ["The gradients are for atoms at rest. Vzz is the tensor's principal value of largest size. A coupling is the size of eQVzz/h, for the isotope's tabulated quadrupole moment Q (Stone, IAEA, INDC(NDS)-0833, 2021).", "The gradient at Ni is less sure than the known error says. In our repeats of gradients over 0.3 × 10²¹ V/m² that passed our other checks, our DFT code's and VASP's sizes differed by over a quarter at 17 of 48 sites of Ni and 12 of 44 of Ir, against 4% of all others."], "caution": "Some of these results are doubtful; see the notes after them.", "structure": {"cell": {"a": 3.268, "c": 6.853}, "sites": [["Ca", "1a", 0, 0, 0], ["Zr", "1b", 0, 0, 0.5], ["Ni", "2h", 0.5, 0.5, 0.3072]], "relaxed_in": "r²SCAN", "starting_structure": "a guess, made by putting other elements into a known structure and scaling its cell"}, "values": {"sites": {"Ca": {"Vzz_1e21_V_per_m2": -3.25, "asymmetry": 0.0, "Vzz_axis": "along c (towards a neighbouring Zr)", "isotope": "43Ca", "quadrupole_coupling_size_MHz": 3.2, "highest_NQR_line_MHz": 0.686}, "Zr": {"Vzz_1e21_V_per_m2": 7.54, "asymmetry": 0.0, "isotope": "91Zr", "quadrupole_coupling_size_MHz": 32.1, "highest_NQR_line_MHz": 9.62}, "Ni": {"Vzz_1e21_V_per_m2": -4.58, "asymmetry": 0.0, "isotope": "61Ni", "quadrupole_coupling_size_MHz": 17.9, "highest_NQR_line_MHz": 8.97}}}, "ground_state": {"method": "r²SCAN", "program": "our DFT code", "energy_above_hull_meV_per_atom": 102, "magnetic_order": "none"}, "notes_on_the_results": {"notes": ["At Zr and Ni, a coarser mesh of k-points may change the gradient by up to a quarter, or by 0.04 × 10²¹ V/m² where it is small."]}, "run_times": {"this_property": ["Our DFT code, r²SCAN single point with electric field gradients (4 atoms, 13,750 k-points): 21 s on 16 vCPUs (AMD EPYC).", "Our DFT code, r²SCAN single point with electric field gradients (4 atoms, 5,184 k-points): 32 s on 4 vCPUs (AMD EPYC).", "Together these used 7.7 vCPU-minutes."]}}